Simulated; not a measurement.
{"formula": "Ag2ZrSe2S", "space_group": "C2/m", "property": "refractive index and optical absorption", "method": {"name": "r²SCAN by independent particles, moved to HSE06's gap, without excitons, local fields, phonons or spin–orbit coupling", "program": "dft", "known_error": "In our tests on 54 crystals with direct gaps over 1.2 eV, it missed the refractive index measured below the gap by 3% on average, while Abbe numbers were about a quarter too high, and absorption near the edge was often only half the measured."}, "notes": ["The onsets share the error of HSE06's gap. In our tests on nine compounds of Cu with an early transition metal, HSE06 was usually too wide, by 0.3 eV on average, and in two such oxides of Ag it was within 0.25.", "Coordinates of k are in the reciprocal axes of the conventional cell.", "The remaining notes are on the crystal's structure and ground state.", "r²SCAN puts Cu's and Ag's filled d levels too high, so such a compound's gap is typically 0.6 to 1.1 eV too narrow, and can close."], "caution": "Some of these results are doubtful; see the notes after them.", "values": {"refractive_index_at_long_wavelengths": 2.92, "electronic_permittivity": 8.53, "refractive_index_at_589_nm": 3.5, "refractive_index_at_589_nm_by_polarisation": {"nearly perpendicular to the bc plane": 3.24, "along b": 3.52, "at 8° from c": 3.72}, "birefringence_at_long_wavelengths": 0.146, "birefringence_at_589_nm": 0.477, "abbe_number": null, "onset_of_direct_absorption_at_1_per_μm_eV": 1.78, "onset_above_band_gap_eV": 0.28, "onset_of_direct_absorption_at_10_per_μm_eV": 2.25, "direct_absorption_at_589_nm_per_μm": 5.2, "efficiency_of_an_ideal_solar_cell_0.5_μm_thick_by_direct_absorption_percent": 24.8}, "structure": {"cell": {"a": 19.785, "b": 3.919, "c": 7.277, "beta": 89.63}, "sites": [["Ag", "4i", 0.0234, 0, 0.1815], ["Ag", "4i", 0.3015, 0, 0.5088], ["Zr", "4i", 0.3517, 0, 0.9334], ["Se", "4i", 0.2394, 0, 0.1969], ["Se", "4i", 0.4224, 0, 0.6347], ["S", "4i", 0.1034, 0, 0.879]], "relaxed_in": "r²SCAN", "starting_structure": "a calculated one from the Open Quantum Materials Database"}, "ground_state": {"method": "r²SCAN", "program": "dft", "energy_above_hull_meV_per_atom": 61, "magnetic_order": "none"}, "notes_on_the_results": {"notes": ["Every transition is moved up by 0.53 eV, which makes the least direct gap 1.50 eV, as in HSE06. That is also its band gap.", "The transition across r²SCAN's least direct gap, at the zone-boundary point k = (1, 0, 0), is weak: its Kane energy 2|p|²/m is 0.06 eV, as a mean over polarisations. The first transition at that point whose mean Kane energy is 1 eV or more lies 0.71 eV higher.", "Some polarisation reaches 1 per μm at 1.53 eV, and at 1.88 eV all of them do, a spread of 0.34 eV. The first polarisation lies along b and the last at 11° from c, 90° apart. In between, the strongest absorption falls back to 0.51 per μm, at 1.68 eV.", "Up to 8 eV, the mean ε₂, smoothed by 0.1 eV, has a peak of 11 at 3.2 eV.", "Light of 589 nm lies above the direct gap, so the index there is the real part of a complex one, which we haven't tested and which can change fast with the wavelength. The mean index rises by 0.1709 from 656 to 486 nm, for an Abbe number of 14.7, which doesn't count, since the crystal absorbs at or near those wavelengths.", "Sunlight (AM1.5G) offers 29.1 mA/cm² above the band gap of 1.50 eV, of which a film 500 nm thick on a mirror, with no reflection at its front, absorbs 22.6. With only the radiative loss of a perfect absorber with that gap, a film's efficiency would be 24.8%."]}, "run_times": {"this_property": ["HSE06 single point with band energies (12 atoms, 64 k-points, bands at 7 k-points): 42 s on 16 vCPUs (AMD EPYC).", "r²SCAN single point with independent-particle optics (12 atoms, 135 k-points, 151 bands, k·p interpolation between the k-points): 2.0 min on 4 vCPUs (AMD EPYC).", "r²SCAN single point with independent-particle optics (12 atoms, 135 k-points, 1 k-point for the optics, 28 empty bands): 51 s on 4 vCPUs (AMD EPYC).", "Together these used 23 vCPU-minutes."]}}